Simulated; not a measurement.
{"formula": "C10H11N3O3", "space_group": "P-1", "property": "electric field gradients and quadrupole couplings", "method": {"name": "r²SCAN+rVV10", "program": "dft", "known_error": "In our tests on 74 crystals, 83 quadrupole couplings of various elements lay typically 10% from the measured ones, and within 25% four times in five, though small ones can be far off."}, "notes": ["The gradients are for atoms at rest. Vzz is the tensor's principal value of largest size. A coupling is the size of eQVzz/h, for the isotope's tabulated quadrupole moment Q (Stone, IAEA, INDC(NDS)-0833, 2021). A site's number counts its element's sites in the structure's order.", "Our tests had no ²H, and no ¹⁴N in a molecule. Where water or a CH₃, NH₃ or NH₄ group turns, a measured coupling is an average, and can be far smaller.", "The remaining notes are on the crystal's structure and ground state.", "In a crystal of molecules, the gap in r²SCAN+rVV10 was typically 35 to 45% narrower than by G₀W₀ in our tests."], "caution": "Some of these results are doubtful; see the notes after them.", "structure": {"cell": {"a": 5.003, "b": 7.976, "c": 12.633, "alpha": 90.52, "beta": 97.65, "gamma": 104.51}, "sites": [["C", "2i", 0.0103, 0.2836, 0.0637], ["C", "2i", 0.0576, 0.431, 0.2648], ["C", "2i", 0.1749, 0.7067, 0.7764], ["C", "2i", 0.1982, 0.6277, 0.6121], ["C", "2i", 0.2061, 0.7832, 0.8776], ["C", "2i", 0.2006, 0.1965, 0.5912], ["C", "2i", 0.242, 0.4199, 0.1017], ["C", "2i", 0.2673, 0.4957, 0.2022], ["C", "2i", 0.4193, 0.1182, 0.309], ["C", "2i", 0.5017, 0.0529, 0.6862], ["H", "2i", 0.0242, 0.1741, 0.5277], ["H", "2i", 0.1335, 0.2247, 0.6671], ["H", "2i", 0.2768, 0.628, 0.5363], ["H", "2i", 0.2673, 0.1164, 0.2383], ["H", "2i", 0.3808, 0.8886, 0.91], ["H", "2i", 0.4191, 0.0791, 0.7593], ["H", "2i", 0.3116, 0.8422, 0.3197], ["H", "2i", 0.3291, 0.1409, 0.3801], ["H", "2i", 0.4033, 0.4635, 0.0525], ["H", "2i", 0.3644, 0.3091, 0.574], ["H", "2i", 0.4479, 0.5995, 0.2316], ["O", "2i", 0.1907, 0.2644, 0.9064], ["O", "2i", 0.2012, 0.9155, 0.0748], ["O", "2i", 0.2974, 0.0441, 0.5963], ["N", "2i", 0.0007, 0.7937, 0.0416], ["N", "2i", 0.037, 0.4772, 0.3675], ["N", "2i", 0.336, 0.7391, 0.6949]], "relaxed_in": "r²SCAN+rVV10", "starting_structure": "a measured one from the Crystallography Open Database"}, "values": {"sites": {"C1": {"Vzz_1e21_V_per_m2": -2.68, "asymmetry": 0.99}, "C2": {"Vzz_1e21_V_per_m2": -2.16, "asymmetry": 0.98}, "C3": {"Vzz_1e21_V_per_m2": -2.42, "asymmetry": 0.13}, "C4": {"Vzz_1e21_V_per_m2": -2.87, "asymmetry": 0.5}, "C5": {"Vzz_1e21_V_per_m2": 2.71, "asymmetry": 0.35}, "C6": {"Vzz_1e21_V_per_m2": 3.95, "asymmetry": 0.16}, "C7": {"Vzz_1e21_V_per_m2": 2.77, "asymmetry": 0.4}, "C8": {"Vzz_1e21_V_per_m2": 2.71, "asymmetry": 0.13}, "C9": {"Vzz_1e21_V_per_m2": 3.63, "asymmetry": 0.21}, "C10": {"Vzz_1e21_V_per_m2": 3.47, "asymmetry": 0.26}, "H1": {"Vzz_1e21_V_per_m2": 2.73, "asymmetry": 0.07, "isotope": "2H", "quadrupole_coupling_size_MHz": 0.188, "highest_NQR_line_MHz": 0.145}, "H2": {"Vzz_1e21_V_per_m2": 2.64, "asymmetry": 0.06, "isotope": "2H", "quadrupole_coupling_size_MHz": 0.182, "highest_NQR_line_MHz": 0.14}, "H3": {"Vzz_1e21_V_per_m2": 2.76, "asymmetry": 0.07, "isotope": "2H", "quadrupole_coupling_size_MHz": 0.191, "highest_NQR_line_MHz": 0.146}, "H4": {"Vzz_1e21_V_per_m2": 2.68, "asymmetry": 0.07, "isotope": "2H", "quadrupole_coupling_size_MHz": 0.185, "highest_NQR_line_MHz": 0.142}, "H5": {"Vzz_1e21_V_per_m2": 2.8, "asymmetry": 0.05, "isotope": "2H", "quadrupole_coupling_size_MHz": 0.194, "highest_NQR_line_MHz": 0.148}, "H6": {"Vzz_1e21_V_per_m2": 2.55, "asymmetry": 0.06, "isotope": "2H", "quadrupole_coupling_size_MHz": 0.176, "highest_NQR_line_MHz": 0.135}, "H7": {"Vzz_1e21_V_per_m2": 2.6, "asymmetry": 0.06, "isotope": "2H", "quadrupole_coupling_size_MHz": 0.18, "highest_NQR_line_MHz": 0.137}, "H8": {"Vzz_1e21_V_per_m2": 2.69, "asymmetry": 0.09, "isotope": "2H", "quadrupole_coupling_size_MHz": 0.186, "highest_NQR_line_MHz": 0.144}, "H9": {"Vzz_1e21_V_per_m2": 3.05, "asymmetry": 0.04, "isotope": "2H", "quadrupole_coupling_size_MHz": 0.211, "highest_NQR_line_MHz": 0.16}, "H10": {"Vzz_1e21_V_per_m2": 2.64, "asymmetry": 0.08, "isotope": "2H", "quadrupole_coupling_size_MHz": 0.182, "highest_NQR_line_MHz": 0.14}, "H11": {"Vzz_1e21_V_per_m2": 2.9, "asymmetry": 0.05, "isotope": "2H", "quadrupole_coupling_size_MHz": 0.201, "highest_NQR_line_MHz": 0.153}, "O1": {"Vzz_1e21_V_per_m2": -22.0, "asymmetry": 0.7, "isotope": "17O", "quadrupole_coupling_size_MHz": 13.6, "highest_NQR_line_MHz": 3.79}, "O2": {"Vzz_1e21_V_per_m2": -21.7, "asymmetry": 0.75, "isotope": "17O", "quadrupole_coupling_size_MHz": 13.4, "highest_NQR_line_MHz": 3.7}, "O3": {"Vzz_1e21_V_per_m2": -18.9, "asymmetry": 0.88, "isotope": "17O", "quadrupole_coupling_size_MHz": 11.7, "highest_NQR_line_MHz": 3.16}, "N1": {"Vzz_1e21_V_per_m2": -2.47, "asymmetry": 0.13, "Vzz_axis": "at 61° to its shortest bond (to O)", "isotope": "14N", "quadrupole_coupling_size_MHz": 1.22, "highest_NQR_line_MHz": 0.952}, "N2": {"Vzz_1e21_V_per_m2": -7.39, "asymmetry": 0.19, "Vzz_axis": "at 51° to its shortest bond (to C)", "isotope": "14N", "quadrupole_coupling_size_MHz": 3.65, "highest_NQR_line_MHz": 2.91}, "N3": {"Vzz_1e21_V_per_m2": -6.01, "asymmetry": 0.14, "Vzz_axis": "at 86° to its shortest bond (to C)", "isotope": "14N", "quadrupole_coupling_size_MHz": 2.97, "highest_NQR_line_MHz": 2.33}}}, "ground_state": {"method": "r²SCAN+rVV10", "program": "dft", "energy_above_hull_meV_per_atom": 336, "magnetic_order": "none"}, "notes_on_the_results": {"notes": ["By Löwdin's projections, N1's p orbital along the axis of Vzz holds 1.13 electrons, and the two across it 1.06 each on average; N2's p orbital along the axis of Vzz holds 1.58 electrons, and the two across it 1.18 each on average; N3's p orbital along the axis of Vzz holds 1.49 electrons, and the two across it 1.19 each on average. These counts move charge from anions to cations, so they compare only between sites with like neighbours, and to about 0.03 electron. In our tests such counts followed large changes of a gradient, but not always those of about 10%.", "Where the asymmetry is near 1, Vzz's sign and axis say little.", "The remaining notes are on the crystal's structure and ground state.", "Its volume ends 8% smaller than in the measured structure from which it began. The calculation leaves out thermal and zero-point expansion."]}, "run_times": {"this_property": ["r²SCAN+rVV10 single point with electric field gradients (54 atoms, 100 k-points): 35 s on 16 vCPUs (Intel Xeon).", "r²SCAN+rVV10 single point (54 atoms, 100 k-points): 46 s on 16 vCPUs (Intel Xeon).", "Together these used 22 vCPU-minutes."]}}